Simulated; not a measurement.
{"material": "amorphous SiO₂/largely crystalline HfO₂ with an oxide layer of 75% Sr and 25% Sc", "family": "dipole layers between amorphous silica and largely crystalline hafnia", "design": {"dopant": "Sc", "codopant": "Sr", "share": 75}, "added_cations_1e14_per_cm2": {"Sc": 1.81, "Sr": 5.44}, "method": "Learned potentials made this structure. NEP89 quenched the two films, and PET-MAD relaxed them, and then, with every mass set to 25 u, melted the middle of the stack at 5000 K, held it at 3200 K for 4.5 ps, cooled it to 1400 K in 9 ps and then to 100 K, and relaxed it. r²SCAN at 500 eV (PAW, Γ point, dipole correction) then relaxed it for up to 12 steps, towards 0.12 eV/Å. Atoms tagged 0 stayed where the potentials put them, and those tagged 2 moved as one body. The undoped stacks' and crystalline oxides' values were calculated beforehand in the DFT code, with the same PAW files. A threshold shift is the vacuum step of a blank, which is the same stack with a layer of HfO₂, less this stack's.", "check_against_measurements": "This method missed its check: for six elements, differences between mean shifts were 0.32 V off, where 0.25 was allowed and predicting no change gives 0.44. That supports a large change's direction, and not its size. The other quantities are unchecked. Measured with Sc alone, in other stacks: −0.05 V for a whole film of its oxide, with fixed charge taken out (Adachi et al., ECS Transactions 11(4), 157, 2007). Measured with Sr alone, in other stacks: the most negative of five caps of unknown dose (Kirsch et al., Applied Physics Letters, 2008), whose shifts were 0.25 to 0.6 V in size (Sivasubramani et al., VLSI Symposium 2007).", "limits": "There is no silicon channel, gate metal or fixed charge, and the layer was put at the interface by hand. The potentials have no explicit long-range electrostatics. PET-MAD's energies favour large dipoles more than r²SCAN's do, so it probably exaggerates differences between layers. The slab's free faces can set its gap. The melt's height is fixed by an assumed volume for each oxide, which the added thickness mostly repeats.", "note": "This is one small glass. Its step scatters from glass to glass by 0.6 to 1.2 V, depending on the layer, so only the mean of many is a prediction. A state's shares are as the DFT code divides it among the atoms, and another division would give other shares.", "zero_of_the_shifts": "The blank only adds HfO₂ to HfO₂, which should shift nothing, yet its vacuum step lies 0.26 ± 0.05 V from that of the stack with no layer, for an unknown cause. So the zero of these shifts is unsure by about that much, and those from the blank were mostly more negative than the measured ones.", "threshold_shift_of_all_cells_V": {"mean": -0.955, "standard_error": 0.077, "cells": 127, "mean_from_the_stack_with_no_layer": -0.691}, "r2SCAN": {"vacuum_step_hafnia_less_silica_eV": -0.252, "slab_gap_eV": 4.224, "highest_filled_state_shares": {"O": 0.95, "Si": 0.0, "Hf": 0.05, "Sr": 0.0, "Sc": 0.0}, "lowest_empty_state_shares": {"O": 0.45, "Si": 0.01, "Hf": 0.53, "Sr": 0.01, "Sc": 0.0}, "threshold_shift_V": -1.57, "largest_force_left_eV_per_angstrom": 0.1, "dopants": {"Sc": {"effective_coordination_number": 4.22, "oxygen_bond_angstrom": 2.006, "share_of_its_oxygens_on_Si": 0.62, "share_of_its_oxygens_on_Hf": 0.62}, "Sr": {"effective_coordination_number": 5.53, "oxygen_bond_angstrom": 2.543, "share_of_its_oxygens_on_Si": 0.53, "share_of_its_oxygens_on_Hf": 0.67}}, "Si_O_Si_bridges": 39, "oxygens_on_one_Si": 19, "O_O_bonds": 0}, "structure_from_the_learned_potentials": {"cell_angstrom": [10.5, 10.5, 29.0], "elements": "O O Si O O O O O O Si Si Si Si O O Si O Si O O O Si Si O O Si O O Si O O O O Si O Si Si O O Si O O O O O O O O Si O O O Si O O O O Si Si Si Si O Si Si O O O O O Si O O Hf O O Hf O Hf Hf O O O Hf Hf O O Hf O Hf O Hf O O O Hf O Hf O O O O O Hf O O O O O O O O O O O O O O O O Hf O O Hf Hf O O O Hf O O Hf Hf O O O Hf O O Hf Hf O Hf Hf Hf O O Sr Sr O Sr Sr Sc O O O O O Sc Sr O Sr", "tags": "11001001010010001110111011101010100111100110100101100101011000010011101021212121212121112222221211111221222211121111211111121122221122221221212211111111111111111", "positions_angstrom": [[4.841, 2.394, 16.273], [4.39, 8.585, 9.912], [0.344, 5.976, 6.232], [9.718, 9.804, 5.421], [4.59, 2.908, 10.706], [4.152, 6.838, 7.919], [7.251, 0.693, 5.305], [8.952, 4.639, 11.431], [0.529, 8.757, 7.54], [8.037, 8.109, 16.518], [0.458, 9.596, 8.912], [3.5, 6.407, 6.492], [6.244, 5.984, 11.514], [6.832, 5.11, 6.782], [0.654, 3.058, 7.964], [5.507, 4.121, 6.651], [6.95, 10.212, 9.801], [8.319, 10.111, 10.765], [8.157, 5.676, 9.161], [6.113, 8.684, 7.925], [1.673, 1.902, 10.441], [5.639, 3.637, 9.766], [8.912, 5.988, 10.559], [4.323, 5.068, 6.035], [0.773, 8.189, 12.548], [1.105, 7.702, 11.068], [5.617, 5.223, 10.265], [5.189, 3.599, 8.159], [0.506, 2.113, 9.294], [5.562, 2.706, 5.779], [5.2, 7.169, 11.974], [8.28, 10.356, 7.508], [8.938, 9.457, 16.521], [6.818, 10.139, 8.192], [4.544, 0.043, 5.389], [5.779, 1.061, 16.355], [0.732, 3.553, 14.217], [0.424, 3.455, 18.763], [9.523, 9.509, 9.817], [5.759, 1.071, 5.942], [3.595, 9.379, 7.539], [3.656, 9.266, 12.244], [7.146, 3.081, 10.054], [9.48, 6.137, 7.162], [7.515, 4.409, 15.431], [8.721, 3.647, 7.513], [3.735, 7.748, 5.53], [1.461, 8.902, 9.977], [0.486, 8.895, 5.905], [9.768, 2.733, 10.076], [8.489, 1.114, 11.262], [1.92, 6.02, 6.71], [4.563, 8.34, 8.343], [8.038, 2.902, 12.703], [1.916, 9.595, 5.461], [6.542, 5.287, 12.924], [0.292, 7.362, 5.336], [3.9, 7.98, 11.377], [8.428, 2.818, 11.079], [8.717, 0.44, 6.037], [3.476, 9.358, 5.911], [0.119, 4.393, 5.754], [10.071, 3.192, 6.748], [1.522, 1.809, 12.127], [9.642, 1.796, 6.035], [0.574, 0.648, 8.536], [2.611, 6.978, 11.138], [7.264, 1.661, 16.581], [2.182, 3.396, 14.932], [8.234, 5.179, 7.649], [8.028, 9.328, 12.174], [5.866, 0.78, 7.538], [6.668, 5.916, 22.168], [7.613, 2.626, 19.05], [4.919, 7.029, 21.877], [5.232, 8.738, 16.577], [6.667, 4.543, 23.64], [4.993, 6.315, 18.802], [1.421, 3.252, 23.268], [9.438, 8.347, 19.19], [3.17, 4.543, 23.639], [6.403, 0.519, 20.088], [8.42, 8.502, 23.264], [1.437, 1.55, 19.017], [1.422, 9.757, 21.681], [0.709, 10.283, 18.357], [9.198, 3.464, 19.826], [1.946, 1.59, 17.076], [3.168, 5.916, 22.166], [3.169, 9.793, 23.64], [10.169, 0.669, 22.164], [10.169, 4.545, 23.641], [3.169, 2.102, 23.695], [6.669, 7.352, 23.693], [0.174, 8.58, 17.606], [1.421, 4.507, 21.684], [8.491, 4.575, 13.77], [10.091, 1.536, 20.064], [3.414, 8.82, 15.937], [5.277, 0.136, 17.672], [0.04, 5.023, 14.175], [8.417, 4.507, 21.685], [8.42, 3.252, 23.268], [2.378, 5.032, 17.129], [10.169, 2.104, 23.692], [3.168, 7.352, 23.691], [4.919, 1.781, 21.878], [10.169, 7.355, 23.692], [5.571, 4.512, 18.019], [5.681, 10.393, 15.264], [9.086, 6.953, 16.963], [8.418, 9.757, 21.68], [1.168, 3.347, 12.61], [10.118, 5.636, 20.004], [3.219, 0.725, 19.96], [3.37, 5.802, 19.894], [8.419, 7.032, 21.876], [1.427, 7.059, 18.112], [6.695, 6.25, 19.946], [7.185, 3.67, 17.206], [0.872, 8.137, 15.677], [4.544, 8.323, 18.746], [8.515, 6.64, 19.024], [6.669, 0.666, 22.168], [0.541, 0.731, 12.754], [2.887, 3.238, 18.879], [10.168, 9.795, 23.634], [1.42, 8.502, 23.264], [4.919, 9.754, 21.683], [1.421, 1.784, 21.877], [3.026, 3.129, 16.784], [1.616, 5.132, 19.029], [4.92, 4.505, 21.682], [6.67, 2.102, 23.694], [6.67, 9.793, 23.639], [4.92, 8.5, 23.266], [2.375, 6.332, 14.419], [8.419, 1.783, 21.876], [3.169, 0.666, 22.168], [2.604, 6.938, 16.239], [1.419, 7.032, 21.876], [4.778, 10.049, 19.61], [10.168, 5.917, 22.168], [4.92, 3.251, 23.266], [3.039, 1.548, 12.628], [4.612, 6.727, 16.806], [2.32, 9.986, 14.068], [8.814, 0.841, 13.859], [8.538, 4.733, 18.242], [8.428, 0.163, 18.825], [4.014, 0.624, 10.623], [7.374, 7.779, 13.243], [7.623, 6.862, 11.202], [6.946, 8.05, 15.283], [9.931, 2.751, 14.676], [6.986, 8.053, 17.803], [10.354, 6.754, 10.514], [0.438, 6.984, 14.098], [5.116, 2.91, 19.767], [8.852, 6.718, 13.714], [3.743, 3.935, 12.882]]}, "structure_after_r2SCAN": {"cell_angstrom": [10.5, 10.5, 29.0], "elements": "O O Si O O O O O O Si Si Si Si O O Si O Si O O O Si Si O O Si O O Si O O O O Si O Si Si O O Si O O O O O O O O Si O O O Si O O O O Si Si Si Si O Si Si O O O O O Si O O Hf O O Hf O Hf Hf O O O Hf Hf O O Hf O Hf O Hf O O O Hf O Hf O O O O O Hf O O O O O O O O O O O O O O O O Hf O O Hf Hf O O O Hf O O Hf Hf O O O Hf O O Hf Hf O Hf Hf Hf O O Sr Sr O Sr Sr Sc O O O O O Sc Sr O Sr", "tags": "11001001010010001110111011101010100111100110100101100101011000010011101021212121212121112222221211111221222211121111211111121122221122221221212211111111111111111", "positions_angstrom": [[4.955, 2.57, 16.015], [4.388, 8.609, 9.905], [0.344, 5.976, 6.232], [9.718, 9.804, 5.421], [4.634, 2.982, 10.72], [4.152, 6.838, 7.919], [7.251, 0.693, 5.305], [8.976, 4.706, 11.372], [0.529, 8.757, 7.54], [8.168, 8.313, 16.33], [0.458, 9.596, 8.912], [3.5, 6.407, 6.492], [6.263, 6.057, 11.426], [6.832, 5.11, 6.782], [0.654, 3.058, 7.964], [5.507, 4.121, 6.651], [6.945, 10.212, 9.797], [8.332, 10.147, 10.739], [8.158, 5.711, 9.136], [6.113, 8.684, 7.925], [1.732, 1.938, 10.384], [5.66, 3.691, 9.747], [8.93, 6.058, 10.513], [4.323, 5.068, 6.035], [0.763, 8.292, 12.457], [1.126, 7.735, 11.019], [5.626, 5.293, 10.183], [5.189, 3.599, 8.159], [0.529, 2.116, 9.286], [5.562, 2.706, 5.779], [5.208, 7.21, 11.933], [8.28, 10.356, 7.508], [9.074, 9.655, 16.278], [6.818, 10.139, 8.192], [4.544, 0.043, 5.389], [5.891, 1.238, 16.096], [0.78, 3.659, 14.111], [0.513, 3.651, 18.5], [9.529, 9.514, 9.806], [5.759, 1.071, 5.942], [3.595, 9.379, 7.539], [3.672, 9.311, 12.235], [7.174, 3.15, 9.997], [9.48, 6.137, 7.162], [7.585, 4.658, 15.289], [8.721, 3.647, 7.513], [3.735, 7.748, 5.53], [1.503, 8.919, 9.93], [0.486, 8.895, 5.905], [9.81, 2.766, 10.078], [8.464, 1.162, 11.185], [1.92, 6.02, 6.71], [4.563, 8.34, 8.343], [8.054, 2.952, 12.645], [1.916, 9.595, 5.461], [6.602, 5.354, 12.816], [0.292, 7.362, 5.336], [3.896, 8.021, 11.372], [8.442, 2.854, 11.032], [8.717, 0.44, 6.037], [3.476, 9.358, 5.911], [0.119, 4.393, 5.754], [10.071, 3.192, 6.748], [1.543, 1.882, 12.06], [9.642, 1.796, 6.035], [0.574, 0.648, 8.536], [2.623, 7.002, 11.125], [7.38, 1.84, 16.301], [2.243, 3.553, 14.791], [8.234, 5.179, 7.649], [8.049, 9.398, 12.15], [5.866, 0.78, 7.538], [6.774, 6.118, 21.906], [7.722, 2.786, 18.806], [5.025, 7.232, 21.615], [5.353, 8.917, 16.373], [6.773, 4.746, 23.378], [5.075, 6.488, 18.581], [1.527, 3.455, 23.006], [9.559, 8.532, 18.974], [3.276, 4.746, 23.377], [6.499, 0.719, 19.834], [8.525, 8.705, 23.002], [1.544, 1.75, 18.798], [1.528, 9.96, 21.42], [0.839, 10.479, 18.114], [9.294, 3.653, 19.575], [2.087, 1.78, 16.866], [3.274, 6.118, 21.904], [3.274, 9.996, 23.378], [10.275, 0.872, 21.902], [10.275, 4.748, 23.379], [3.275, 2.305, 23.433], [6.775, 7.555, 23.431], [0.314, 8.763, 17.428], [1.526, 4.71, 21.422], [8.581, 4.656, 13.643], [10.194, 1.724, 19.813], [3.53, 8.998, 15.77], [5.394, 0.339, 17.425], [0.11, 5.131, 14.061], [8.523, 4.71, 21.424], [8.525, 3.454, 23.006], [2.511, 5.223, 16.94], [10.275, 2.307, 23.43], [3.274, 7.554, 23.429], [5.025, 1.983, 21.616], [10.275, 7.558, 23.43], [5.621, 4.668, 17.788], [5.81, 10.563, 15.011], [9.209, 7.142, 16.745], [8.523, 9.96, 21.418], [1.188, 3.428, 12.502], [10.222, 5.828, 19.749], [3.333, 0.923, 19.707], [3.46, 6.004, 19.668], [8.524, 7.234, 21.615], [1.552, 7.246, 17.918], [6.781, 6.434, 19.695], [7.254, 3.835, 17.003], [0.994, 8.304, 15.502], [4.68, 8.504, 18.508], [8.608, 6.834, 18.8], [6.775, 0.869, 21.906], [0.529, 0.83, 12.674], [2.975, 3.424, 18.686], [10.274, 9.998, 23.372], [1.526, 8.705, 23.002], [5.025, 9.956, 21.421], [1.526, 1.986, 21.615], [3.158, 3.325, 16.602], [1.704, 5.326, 18.823], [5.026, 4.708, 21.42], [6.776, 2.305, 23.432], [6.776, 9.996, 23.377], [5.026, 8.702, 23.005], [2.454, 6.479, 14.245], [8.525, 1.986, 21.615], [3.275, 0.869, 21.906], [2.728, 7.108, 16.045], [1.525, 7.235, 21.614], [4.883, 10.24, 19.36], [10.274, 6.12, 21.906], [5.026, 3.454, 23.004], [3.049, 1.628, 12.597], [4.756, 6.906, 16.579], [2.291, 10.111, 14.012], [8.808, 0.909, 13.883], [8.59, 4.929, 18.026], [8.532, 0.335, 18.608], [4.158, 0.676, 10.699], [7.401, 7.823, 13.144], [7.629, 6.951, 11.097], [7.057, 8.219, 15.124], [9.971, 2.875, 14.582], [7.133, 8.301, 17.622], [10.386, 6.79, 10.446], [0.473, 7.09, 14.001], [5.208, 3.076, 19.535], [8.917, 6.794, 13.536], [3.73, 4.087, 12.78]]}, "run_times": ["melt and quench of 2 cells with the learned potential PET-MAD, 64 runs (161 atoms): 1,983 to 5,101 s each on 4 vCPUs (AMD EPYC, Intel Xeon).", "r²SCAN relaxation, 127 runs (161 atoms): 94 to 748 s each on 16 vCPUs (AMD EPYC, Intel Xeon).", "HSE06 single point, 4 runs (161 atoms): 388 to 964 s each on 16 vCPUs (AMD EPYC, Intel Xeon)."]}